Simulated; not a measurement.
{"formula": "TiNbVW", "space_group": "F-43m", "property": "orbital make-up of the electronic states", "method": {"name": "r²SCAN, with Löwdin's projections of the states", "program": "our DFT code", "known_error": "In our tests on 61 crystals, our DFT code and VASP agreed within 0.05 eV on a centre and 1 point on a share nine times in ten, but another choice of orbitals often changes a share by 10 to 60% of itself, and typically moves a centre by 0.1 eV, or by 0.3 for an early metal's d and 0.7 for a metal's p."}, "notes": ["Our DFT code projects the states on free atoms' orbitals, made orthogonal by Löwdin's method, and our own script averages over energy, so counts and shares are approximate.", "A shell's centre is the mean energy of the middle 80% of its filled states, over all its element's atoms, and its marks are the means around their 10% and 90% points. Its count includes its share of the bonds, so a formally empty shell has one too.", "Energies are from the Fermi level, and states are counted down to −17 eV. A shell may have gaps between its marks, so its centre is a mean and needn't be a level. Weight in a distant band can pull a mark far out, and the centre too.", "Densities of states are of both spins, and are converged to about 5%, except beside narrow peaks and in dips. Those at the Fermi level are averaged over about 0.1 eV, so beside a steep edge they take in its tail.", "The rest of the states lies in shells that aren't named, such as most elements' outer s, or in no orbital, as between the atoms. Most metals' empty p shells aren't projected on, so their neighbours' counts and shares take in part of that weight.", "These states are calculated without spin–orbit coupling, which would split W 5d.", "The remaining notes are on the crystal's structure and ground state.", "r²SCAN can give a metal moments that are too large, or that the real one lacks, and can choose the wrong order."], "values": {"filled_shells": {"Ti 3d": {"electrons_per_atom": 2.8, "centre_eV": -1.63, "lower_mark_eV": -3.5, "upper_mark_eV": -0.4}, "Nb 4d": {"electrons_per_atom": 4.5, "centre_eV": -1.97, "lower_mark_eV": -3.7, "upper_mark_eV": -0.5}, "V 3d": {"electrons_per_atom": 3.8, "centre_eV": -1.66, "lower_mark_eV": -3.2, "upper_mark_eV": -0.5}, "W 5d": {"electrons_per_atom": 5.0, "centre_eV": -2.03, "lower_mark_eV": -3.5, "upper_mark_eV": -0.7}}, "states_at_the_fermi_level_per_eV_per_atom": 0.87, "mean_states_per_eV_per_atom_in_ranges_from_the_fermi_level": {"−1.5 to 0 eV": 1.25, "−0.3 to 0 eV": 0.79, "0 to 0.3 eV": 1.05, "0 to 1.5 eV": 0.82}, "shares_at_the_fermi_level_percent": {"V 3d": 29, "Ti 3d": 25, "Nb 4d": 18, "W 5d": 11, "the rest": 16}, "states_at_the_fermi_level_per_eV_per_atom_of_its_element": {"Ti 3d": 0.88, "Nb 4d": 0.63, "V 3d": 1.02, "W 5d": 0.39}}, "structure": {"cell": {"a": 6.381}, "sites": [["Ti", "4a", 0, 0, 0], ["Nb", "4c", 0.25, 0.25, 0.25], ["V", "4d", 0.75, 0.75, 0.75], ["W", "4b", 0.5, 0.5, 0.5]], "relaxed_in": "r²SCAN", "starting_structure": "a calculated one from the Alexandria database"}, "ground_state": {"method": "r²SCAN", "program": "our DFT code", "energy_above_hull_meV_per_atom": 73, "magnetic_order": "ferromagnetic"}, "notes_on_the_results": {"notes": ["Within 1.5 eV of the Fermi level the density of states, per eV and atom and averaged over about 0.1 eV, is highest (1.59) at the lower end of that range. Within 1.5 eV of the Fermi level it is lowest (0.55) at +0.95 eV."]}, "run_times": {"this_property": ["Our DFT code, r²SCAN single point with density of states (4 atoms, 10×10×10 k-mesh, 18×18×18 k-mesh for the density of states, spin-polarised): 41 s on 4 vCPUs (AMD EPYC)."]}}